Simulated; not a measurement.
{"property": "core-level binding energies and their shifts (XPS)", "molecule": "CF3CH2OH", "molecule_name": "2,2,2-trifluoroethanol", "structure_from": "One conformer of a single free molecule, which r²SCAN+rVV10 in our DFT code relaxed from the learned potential OrbMol's. Some such vapours are largely dimers, and some of these compounds may never have been made.", "series": ["Core levels of water and the alcohols, ROH, as free molecules, changing the group R"], "definition": "A binding energy is the energy that takes one electron out of that atom's core shell, with the other electrons relaxed and the nuclei held, as in the main line of an X-ray photoelectron spectrum (XPS). It counts from the vacuum level. A shift is this line less the other, so that a positive one is a higher binding energy. Its initial-state part is the change in the depth of the shell's Kohn–Sham level without a hole, and its final-state part is the rest, which is negative where the hole is better screened. Satellites, multiplets and vibrations are left out.", "method": "Plane-wave PAW DFT in VASP 6.6.1, in r²SCAN, HSE06, RPBE and PBEsol, all on that one structure, with a cutoff of 450 eV, real-space projectors, Gaussian smearing of 0.05 eV and a cube 14 Å wide, with the Coulomb kernel cut off. The PAW files are O, C, F and H. Each energy is the difference of two self-consistent total energies, with and without the hole (ΔSCF). The hole is spherical and has no spin, and the rest of the core is frozen. The runs have no spin. The electron leaves the molecule. With a hole the bands' fillings are held, with few or no empty bands, so VASP's warnings of too few bands and of their order are expected. The energy is minimised until a step gains under 3 meV, or for at most 40 steps (twice, if those still gain over 30), in PBEsol from the ground state's orbitals, and then in each other functional from the last one's. That aims at the state which grows out of the ground state, though where the hole pulls an empty level down, electrons can drift into it. Charges are Bader's, from critic2, and count the hole's own. They're only a rough guide to a shift, since a hole makes its atom's basin swell, and the border between two atoms of one element moves easily.", "scale": "The calculation gives only differences, so each functional is made to match one measured line of each element, which no shift depends on: O 1s at 539.9 eV in H2O gas (as given by Ozaki et al., 2016); C 1s at 290.84 eV in CH4 gas (as given by Wang and Chong, 2025); F 1s at 694.31 eV in HF gas (as given by Beach, 1985).", "known_errors": "Our lab check was on free molecules. r²SCAN missed 90 measured shifts between two gases or two atoms of one by 0.14 eV on average, or 7% of their mean size (HSE06 by 0.16 eV, RPBE by 0.21 eV and PBEsol by 0.17 eV), and by 0.8 at most, and had the right sign in 86 of the 86 of 0.2 eV or more. That met our own marks. On the molecules by which we chose the PAW files, r²SCAN's shifts differed on average from those of all-electron PySCF, whose whole core relaxes, by 0.03 eV for O (2%; 8 molecules; 0.05 eV in the final-state part alone), 0.05 eV for C (1%; 10 molecules; 0.03 eV in the final-state part alone) and 0.03 eV for F (3%; 8 molecules; 0.01 eV in the final-state part alone). A line also depends on its structure: bonds 0.02 Å shorter moved one molecule's Hf 4f by 0.22 eV.", "second_code": "PySCF repeated the shifts on the same structures, also with a spherical hole that has no spin, but always in the line's own shell, and with the whole core relaxed. Its r²SCAN has all electrons, scalar relativity (X2C), and Dyall's triple-zeta basis, with its core functions on the hole's atom. That missed 84 of our check's measured shifts by 0.14 eV on average, or 7%, where VASP's r²SCAN missed them by 0.13. Its CCSD(T) correlates the valence of a Hartree–Fock state, in which our own script holds the hole as a fixed potential. It has no relativity, and def2-TZVP, which is uncontracted on the hole's atom. That missed 59 of our check's measured shifts by 0.07 eV on average, or 3%, where VASP's r²SCAN missed them by 0.10.", "lines": [{"line": "O 1s", "atom": "O1", "which_is": "O bonded to H and C", "atoms_like_it_with_itself": 1, "bond_lengths_ang": {"H": [0.96], "C": [1.4]}, "binding_energy_eV": {"r²SCAN": 539.88, "HSE06": 539.89, "RPBE": 539.77, "PBEsol": 539.89}, "shifts": [{"from": "free H2O's O bonded to 2 H", "eV": {"r²SCAN": -0.02, "HSE06": -0.01, "RPBE": -0.13, "PBEsol": -0.01}, "initial-state_part_in_r²SCAN_eV": 0.8, "final-state_part_in_r²SCAN_eV": -0.82}], "that_shift_in_PySCF": {"eV": {"r²SCAN": -0.02, "CCSD(T)": 0.06}}, "in_r²SCAN": {"bader_charge_without_and_with_the_hole_e": [-1.18, -0.73]}}, {"line": "C 1s", "atom": "C2", "which_is": "C bonded to 2 H, O and C", "atoms_like_it_with_itself": 1, "bond_lengths_ang": {"H": [1.09, 1.1], "O": [1.4], "C": [1.51]}, "binding_energy_eV": {"r²SCAN": 293.58, "HSE06": 293.64, "RPBE": 293.41, "PBEsol": 293.53}, "shifts": [{"from": "free CH4's C bonded to 4 H", "eV": {"r²SCAN": 2.74, "HSE06": 2.8, "RPBE": 2.57, "PBEsol": 2.69}, "initial-state_part_in_r²SCAN_eV": 2.97, "final-state_part_in_r²SCAN_eV": -0.23}], "that_shift_in_PySCF": {"eV": {"r²SCAN": 2.67, "CCSD(T)": 2.73}}, "in_r²SCAN": {"bader_charge_without_and_with_the_hole_e": [0.6, -0.53]}}, {"line": "C 1s", "atom": "C3", "which_is": "C bonded to 3 F and C", "atoms_like_it_with_itself": 1, "bond_lengths_ang": {"F": [1.34, 1.34, 1.35], "C": [1.51]}, "binding_energy_eV": {"r²SCAN": 298.49, "HSE06": 298.72, "RPBE": 298.13, "PBEsol": 298.32}, "shifts": [{"from": "free CH4's C bonded to 4 H", "eV": {"r²SCAN": 7.65, "HSE06": 7.88, "RPBE": 7.29, "PBEsol": 7.48}, "initial-state_part_in_r²SCAN_eV": 7.57, "final-state_part_in_r²SCAN_eV": 0.08}], "that_shift_in_PySCF": {"eV": {"r²SCAN": 7.55, "CCSD(T)": 7.82}}, "in_r²SCAN": {"bader_charge_without_and_with_the_hole_e": [1.81, 0.86]}}, {"line": "F 1s", "atom": "F4", "which_is": "F bonded to C", "atoms_like_it_with_itself": 3, "bond_lengths_ang": {"C": [1.35]}, "binding_energy_eV": {"r²SCAN": 694.18, "HSE06": 694.2, "RPBE": 693.99, "PBEsol": 694.17}, "shifts": [{"from": "free HF's F bonded to H", "eV": {"r²SCAN": -0.13, "HSE06": -0.11, "RPBE": -0.32, "PBEsol": -0.14}, "initial-state_part_in_r²SCAN_eV": 1.24, "final-state_part_in_r²SCAN_eV": -1.37}], "that_shift_in_PySCF": {"eV": {"r²SCAN": -0.11, "CCSD(T)": 0.04}}, "in_r²SCAN": {"bader_charge_without_and_with_the_hole_e": [-0.67, 0.08], "range_of_the_like_atoms'_initial-state_shifts_from_this_one_eV": [-0.08, 0.01]}}], "agreement_of_the_functionals": {"shifts_whose_sign_they_agree_on": 3, "shifts_whose_sign_they_disagree_on": 0, "other_shifts_within_0.1_eV_of_zero_in_one_or_more": 1, "their_mean_span": "0.29 eV, or 11% of the shifts' mean size"}, "structure": {"about": "In Å. The atoms with lines are numbered.", "atoms": ["O1 0.00 0.00 0.00", "C2 -0.96 -0.78 -0.66", "C3 -2.35 -0.57 -0.10", "F4 -2.38 -0.87 1.22", "F -3.24 -1.36 -0.72", "F -2.76 0.70 -0.23", "H 0.05 -0.29 0.92", "H -0.75 -1.86 -0.61", "H -0.96 -0.48 -1.71"]}, "run_times": ["a molecule's ground state and core hole in PySCF, in r²SCAN, 4 runs (9 atoms): 69 to 78 s each on 16 vCPUs (AMD EPYC, Intel Xeon).", "a molecule's ground state and core hole in PySCF, in CCSD(T), 4 runs (9 atoms): 694 to 832 s each on 16 vCPUs (AMD EPYC)."]}